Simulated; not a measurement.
{"material": "amorphous Ta₀.₇Ti₀.₃O₂.₃₅ on monolayer MoS₂", "family": "amorphous insulators on monolayer channels", "design": {"channel": "MoS2", "host": "Ta", "guest": "Ti", "share": 0.3, "nitrogen": 0}, "what": "one cell of amorphous Ta₀.₇Ti₀.₃O₂.₃₅", "formula": "Ta20Ti9O68", "method": "Quenched from the melt with the learned potential PET-MAD, which also gave the vibrations, and relaxed with its cell in r²SCAN (our DFT code). The gap with vibrations is from one snapshot, so its difference from the gap at rest is noisy. A gap is at Γ. It passes over one filled level for every 20 anions, and up to as many empty ones that are spread over fewer than ten atoms. The optical permittivity is from r²SCAN in VASP.", "check_against_measurements": {"summary": "This method failed its check, against 20 barriers for holes by photoemission on MoS₂ and WS₂ of one or more layers. A change of insulator was 1.31 eV off (root mean square), where 0.5 was allowed and predicting no change gives 1.28. The values were 1.0 eV off, and the worst, one each of TiO₂ and ZnO, 2.5 eV. Three changes of channel on silica were 0.95 eV off, against 0.57. Six conduction edges by internal photoemission were from 0.4 eV too low to 1.4 eV too high. These figures are from before hydrogen was tethered to the anions in the melt. The channel's gap, which the barrier for electrons subtracts, is unchecked, as are the density, the permittivity and the bonds.", "properties": {}}, "caveats": ["By our own rule, a cell is partly crystallised if its cations' strongest Bragg peak is over half a perfect crystal's. Glassy ones have 0.15 to 0.4 of it, and some lie between.", "The hybrid's gaps of these glasses can miss those of real films by about 2 eV either way. Silica's is 9.9 eV against a measured 8.9 (Afanas'ev and Stesmans, 2000)."], "quench_ps": 13.8, "partly_crystallised": false, "density_g_cm3": 5.968, "optical_permittivity_zz": 4.172, "gap_ev": {"r2scan": 3.802, "hse06": 4.863, "dielectric_dependent_pbe0": 5.531, "dielectric_dependent_pbe0_with_vibrations": 5.126}, "cations": {"Ta": {"anions_around": 5.7, "median_bond_angstrom": 1.942}, "Ti": {"anions_around": 5.222, "median_bond_angstrom": 1.922}}, "largest_force_left_ev_angstrom": 0.042, "structure_from_learned_potential": {"lattice_angstrom": [[11.279, 0.0, 0.0], [0.0, 11.279, 0.0], [0.0, 0.0, 11.279]], "sites_fractional": [["O", 0.361, 0.7455, 0.5927], ["Ta", 0.4166, 0.5757, 0.5727], ["Ta", 0.6655, 0.3741, 0.9844], ["Ta", 0.8911, 0.1362, 0.4134], ["O", 0.0197, 0.2895, 0.8721], ["O", 0.0646, 0.1793, 0.4594], ["O", 0.8136, 0.3125, 0.6933], ["Ta", 0.7172, 0.1767, 0.7131], ["O", 0.3163, 0.2194, 0.393], ["Ti", 0.8713, 0.948, 0.8866], ["O", 0.2381, 0.9102, 0.7419], ["O", 0.6527, 0.9402, 0.1958], ["Ta", 0.714, 0.0843, 0.1275], ["O", 0.6544, 0.2462, 0.8475], ["O", 0.1053, 0.856, 0.1798], ["O", 0.0288, 0.982, 0.8752], ["O", 0.5332, 0.6105, 0.2306], ["Ti", 0.1852, 0.4173, 0.6908], ["O", 0.8982, 0.7883, 0.8145], ["O", 0.2146, 0.0182, 0.3348], ["O", 0.9658, 0.738, 0.3082], ["Ta", 0.9759, 0.7228, 0.1256], ["O", 0.5893, 0.04, 0.9996], ["Ti", 0.2218, 0.1106, 0.4834], ["O", 0.4534, 0.823, 0.9083], ["Ti", 0.3929, 0.6702, 0.2785], ["Ta", 0.5356, 0.0429, 0.5504], ["O", 0.2175, 0.1601, 0.6524], ["O", 0.6114, 0.0029, 0.7144], ["O", 0.6978, 0.469, 0.1289], ["O", 0.6667, 0.2432, 0.0897], ["O", 0.7982, 0.1249, 0.2711], ["O", 0.5997, 0.8788, 0.5184], ["O", 0.0248, 0.3418, 0.1224], ["Ti", 0.5903, 0.888, 0.334], ["Ti", 0.4029, 0.4676, 0.8464], ["O", 0.8188, 0.0591, 0.7862], ["O", 0.4296, 0.4193, 0.501], ["O", 0.8195, 0.3909, 0.9205], ["Ta", 0.3073, 0.3835, 0.3919], ["O", 0.1312, 0.3892, 0.3299], ["O", 0.2954, 0.3578, 0.7915], ["O", 0.7918, 0.5337, 0.3515], ["Ta", 0.0265, 0.6683, 0.8275], ["Ta", 0.1528, 0.4404, 0.1668], ["Ti", 0.1025, 0.2511, 0.0052], ["Ta", 0.1045, 0.9, 0.3497], ["O", 0.1638, 0.7665, 0.4365], ["O", 0.2207, 0.359, 0.0315], ["Ta", 0.5551, 0.9524, 0.8706], ["O", 0.7021, 0.8495, 0.8953], ["O", 0.954, 0.6352, 0.9832], ["O", 0.2614, 0.5488, 0.6536], ["O", 0.0122, 0.5293, 0.4746], ["O", 0.3748, 0.0325, 0.5538], ["Ti", 0.0345, 0.3554, 0.4748], ["Ti", 0.6693, 0.7354, 0.5339], ["O", 0.8931, 0.3075, 0.4163], ["O", 0.952, 0.8657, 0.0388], ["O", 0.8285, 0.0467, 0.0223], ["O", 0.672, 0.5727, 0.9181], ["O", 0.4845, 0.5222, 0.719], ["O", 0.0795, 0.5068, 0.8046], ["Ta", 0.9233, 0.3995, 0.7882], ["O", 0.9614, 0.9798, 0.3774], ["Ta", 0.2645, 0.069, 0.7807], ["O", 0.8068, 0.6959, 0.146], ["O", 0.4229, 0.0593, 0.822], ["O", 0.0222, 0.3655, 0.642], ["O", 0.261, 0.9184, 0.0091], ["O", 0.2031, 0.3712, 0.5296], ["O", 0.8714, 0.572, 0.7709], ["O", 0.194, 0.1239, 0.92], ["O", 0.5647, 0.0461, 0.3871], ["O", 0.6546, 0.7111, 0.6996], ["O", 0.0926, 0.7262, 0.6789], ["Ta", 0.6989, 0.5995, 0.227], ["Ta", 0.744, 0.6868, 0.832], ["Ta", 0.9046, 0.6347, 0.4226], ["O", 0.4469, 0.816, 0.3186], ["O", 0.0951, 0.5965, 0.1593], ["O", 0.1457, 0.9597, 0.5328], ["O", 0.5041, 0.4027, 0.9522], ["O", 0.8009, 0.1094, 0.5437], ["O", 0.5863, 0.1946, 0.6017], ["O", 0.3221, 0.7071, 0.1333], ["Ta", 0.1033, 0.9695, 0.0283], ["Ta", 0.3126, 0.7538, 0.9771], ["O", 0.8365, 0.7122, 0.5485], ["Ta", 0.209, 0.813, 0.5987], ["O", 0.5651, 0.621, 0.5035], ["O", 0.0757, 0.1095, 0.1054], ["O", 0.3401, 0.6011, 0.911], ["O", 0.3181, 0.4413, 0.23], ["O", 0.1492, 0.7391, 0.9218], ["O", 0.3321, 0.5901, 0.4053], ["O", 0.6929, 0.7495, 0.355]]}, "structure_after_r2scan": {"lattice_angstrom": [[11.652, -0.003, -0.171], [-0.003, 11.004, 0.182], [-0.171, 0.182, 11.154]], "sites_fractional": [["O", 0.3799, 0.7549, 0.5822], ["Ta", 0.425, 0.583, 0.566], ["Ta", 0.6675, 0.3846, 0.9762], ["Ta", 0.899, 0.1283, 0.414], ["O", 0.0083, 0.2841, 0.8827], ["O", 0.0714, 0.1707, 0.4715], ["O", 0.8168, 0.3214, 0.6829], ["Ta", 0.7155, 0.1883, 0.7047], ["O", 0.3064, 0.2188, 0.4017], ["Ti", 0.8776, 0.9585, 0.8826], ["O", 0.2558, 0.8626, 0.765], ["O", 0.6566, 0.9411, 0.1899], ["Ta", 0.7213, 0.0878, 0.1216], ["O", 0.6527, 0.2599, 0.8339], ["O", 0.1078, 0.8536, 0.1842], ["O", 0.0336, 0.9884, 0.875], ["O", 0.5355, 0.6067, 0.2243], ["Ti", 0.1776, 0.4431, 0.6895], ["O", 0.8922, 0.8011, 0.8098], ["O", 0.2127, 0.0096, 0.3438], ["O", 0.9674, 0.7328, 0.3101], ["Ta", 0.9667, 0.723, 0.1252], ["O", 0.5954, 0.0469, 0.9919], ["Ti", 0.2284, 0.0939, 0.4937], ["O", 0.4569, 0.8203, 0.9172], ["Ti", 0.3992, 0.6706, 0.2615], ["Ta", 0.5397, 0.0518, 0.5383], ["O", 0.2188, 0.1176, 0.6681], ["O", 0.6057, 0.0157, 0.7136], ["O", 0.7011, 0.4737, 0.1265], ["O", 0.6724, 0.249, 0.0889], ["O", 0.8116, 0.116, 0.2669], ["O", 0.6051, 0.8863, 0.5118], ["O", 0.0295, 0.3367, 0.1325], ["Ti", 0.5863, 0.895, 0.325], ["Ti", 0.3989, 0.4651, 0.8484], ["O", 0.8183, 0.0672, 0.7767], ["O", 0.4234, 0.4173, 0.5106], ["O", 0.8185, 0.3885, 0.9156], ["Ta", 0.3024, 0.3853, 0.3988], ["O", 0.1306, 0.3975, 0.3395], ["O", 0.2849, 0.3698, 0.7835], ["O", 0.7928, 0.5328, 0.3565], ["Ta", 0.0176, 0.6765, 0.8295], ["Ta", 0.1486, 0.4429, 0.1694], ["Ti", 0.1036, 0.2514, 0.0087], ["Ta", 0.1073, 0.885, 0.3604], ["O", 0.1595, 0.7399, 0.4445], ["O", 0.2111, 0.3719, 0.0289], ["Ta", 0.5569, 0.9523, 0.8698], ["O", 0.7006, 0.8499, 0.898], ["O", 0.926, 0.6424, 0.9827], ["O", 0.2508, 0.586, 0.6379], ["O", 0.0077, 0.5231, 0.4952], ["O", 0.3856, 0.04, 0.5453], ["Ti", 0.0425, 0.3436, 0.4835], ["Ti", 0.6738, 0.7378, 0.5287], ["O", 0.9057, 0.303, 0.4142], ["O", 0.9515, 0.8743, 0.0409], ["O", 0.8292, 0.0562, 0.0138], ["O", 0.6715, 0.5672, 0.9125], ["O", 0.4749, 0.5264, 0.7225], ["O", 0.0715, 0.511, 0.8101], ["Ta", 0.9234, 0.4007, 0.7882], ["O", 0.9721, 0.9672, 0.3922], ["Ta", 0.2569, 0.0351, 0.8089], ["O", 0.8019, 0.7041, 0.1521], ["O", 0.4131, 0.0473, 0.8273], ["O", 0.0328, 0.3552, 0.6546], ["O", 0.2554, 0.9247, 0.9921], ["O", 0.2052, 0.3781, 0.5411], ["O", 0.8688, 0.5764, 0.7693], ["O", 0.1947, 0.1311, 0.9313], ["O", 0.5583, 0.0558, 0.3711], ["O", 0.6622, 0.7177, 0.6982], ["O", 0.0771, 0.7297, 0.6835], ["Ta", 0.6981, 0.6009, 0.2288], ["Ta", 0.7478, 0.6912, 0.8353], ["Ta", 0.9062, 0.6295, 0.4295], ["O", 0.4485, 0.8201, 0.3001], ["O", 0.0854, 0.599, 0.1535], ["O", 0.1657, 0.9325, 0.5421], ["O", 0.5044, 0.4004, 0.9536], ["O", 0.8025, 0.1046, 0.5353], ["O", 0.5963, 0.2068, 0.5804], ["O", 0.3219, 0.7053, 0.1151], ["Ta", 0.1031, 0.9693, 0.0366], ["Ta", 0.3074, 0.7569, 0.9557], ["O", 0.834, 0.7152, 0.5447], ["Ta", 0.2194, 0.7763, 0.6069], ["O", 0.5713, 0.6155, 0.5077], ["O", 0.0743, 0.1074, 0.1145], ["O", 0.3266, 0.6021, 0.8926], ["O", 0.3108, 0.4388, 0.2326], ["O", 0.1336, 0.7359, 0.9351], ["O", 0.3436, 0.5961, 0.397], ["O", 0.683, 0.751, 0.3527]]}, "run_times": ["r²SCAN and HSE06 on the channel in our DFT code, 2 runs (3 to 12 atoms): 8 to 30 s each on 16 vCPUs (AMD EPYC, Intel Xeon).", "melt, quench and vibrations of the glass with PET-MAD, 6 runs (97 atoms): 1,392 to 2,177 s each on 4 vCPUs (AMD EPYC).", "r²SCAN relaxation of the glass in our DFT code, 6 runs (97 atoms): 193 to 1,051 s each on 16 vCPUs (AMD EPYC, Intel Xeon).", "levels of the glass in our DFT code, once with HSE06 and twice with dielectric-dependent PBE0, 6 runs (97 atoms): 262 to 552 s each on 16 vCPUs (AMD EPYC, Intel Xeon).", "melt and quench of the film with PET-MAD, 16 runs (126 atoms): 960 to 2,723 s each on 4 vCPUs (AMD EPYC, Intel Xeon).", "relaxation of the sheet on the film with PET-MAD and D3, 16 runs (162 atoms): 347 to 624 s each on 4 vCPUs (AMD EPYC).", "r²SCAN+rVV10 relaxation of the stack in our DFT code, 16 runs (162 atoms): 69 to 230 s each on 16 vCPUs (AMD EPYC, Intel Xeon)."]}